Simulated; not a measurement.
{"formula": "Ce4C2Br5", "space_group": "Immm", "property": "Bader charges", "method": {"name": "r²SCAN+rVV10, with Bader's analysis of the density", "program": "our DFT code", "known_error": "In our tests on over 100 crystals, our DFT code's and VASP's mean charges of an element differed by 0.01 e in the median, and by about 0.3 e at most, in perchlorates, where our DFT code's match a calculation with all the electrons."}, "notes": ["A Bader charge is not an oxidation state: in a salt it's usually smaller, and in an alloy it also counts how the atoms share the space.", "Our own script averages the atoms' charges, and gives any maximum of the density on a bond between two like atoms of a non-metal or metalloid to those atoms.", "Electrons between the atoms, as in an electride, count as an atom's unless the density has a maximum there.", "The remaining notes are on the crystal's structure and ground state.", "r²SCAN leaves the 4f electron of trivalent Ce at the Fermi level, which can make an insulator a metal. A partly filled 4f shell has several states in r²SCAN, and a calculation can end in one that is up to 0.1 eV per atom above the lowest.", "Without a U, r²SCAN+rVV10 can turn an insulating oxide or halide with moments into a metal.", "r²SCAN+rVV10 can give a metal moments that are too large, or that the real one lacks, and can choose the wrong order."], "caution": "The crystal's structure or ground state is in some doubt; see the notes after the results.", "structure": {"cell": {"a": 3.927, "b": 8.184, "c": 17.933}, "sites": [["Ce", "4g", 0, 0.2972, 0], ["Ce", "4i", 0, 0, 0.3327], ["C", "4i", 0, 0, 0.4603], ["Br", "2b", 0, 0.5, 0.5], ["Br", "8l", 0, 0.2181, 0.1656]], "relaxed_in": "r²SCAN+rVV10", "starting_structure": "a calculated one from the Materials Project"}, "values": {"mean_charges_e": {"Ce": 1.63, "C": -1.37, "Br": -0.75}, "mean_basin_volumes_Å3": {"Ce": 22.0, "C": 15.0, "Br": 34.0}}, "ground_state": {"method": "r²SCAN+rVV10", "program": "our DFT code", "energy_above_hull_meV_per_atom": 0, "magnetic_order": "ferromagnetic", "kind_of_order_is_decided_in_this_method": false}, "notes_on_the_results": {"notes": ["The remaining notes are on the crystal's structure and ground state.", "One compound that might be among its lowest competing phases, Ce₁₂C₆Br₁₇ (structure by analogy, space group C2/c, with 70 atoms in its primitive cell), went uncalculated, so the energy above the hull may be too low.", "The magnetic order is undecided, since the lowest states are too close to rank with confidence."]}, "run_times": {"this_property": ["Our DFT code, r²SCAN+rVV10 single point with Bader charges, with its SCF unconverged (22 atoms, 180 k-points, spin-polarised): 15 min on 16 vCPUs (AMD EPYC).", "Our DFT code, r²SCAN+rVV10 single point with Bader charges (22 atoms, 180 k-points, spin-polarised): 72 min on 32 vCPUs (Intel Xeon).", "Together these used 42 vCPU-hours."]}}